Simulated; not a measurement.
{"formula": "TbPtSb", "space_group": "F-43m", "property": "electronic permittivity and Born charges", "method": {"name": "HSE06 perturbation theory, with the ions held, on the structure from r²SCAN", "program": "our DFT code", "known_error": "In our tests of HSE06 on 19 crystals without moments, the electronic permittivity was typically 2% from the measured one, and at worst 35% too low, but no tested crystal had 4f in the core."}, "notes": ["The indices and the reflectance, at normal incidence, hold well below the gap and above the vibrations, and the polarisability is by Clausius and Mossotti's relation.", "The structure's stability wasn't tested in HSE06.", "The remaining notes are on the crystal's structure and ground state.", "Tb is calculated as trivalent, with its 4f electrons held in the core, so their moment and levels are left out. Its PAW file is pslibrary's, regenerated with an added f projector that was set by agreement with VASP.", "The ground state's band edges weren't searched for again with spin–orbit coupling, so its gap with that may be too wide. The ground state's two gaps alone don't show whether spin–orbit coupling has inverted the bands.", "With spin–orbit coupling a gap in r²SCAN is usually too narrow, unless the bands are inverted, so it needn't be nearer the real one than the gap without.", "The ground state's values with spin–orbit coupling are our DFT code's without it, plus the changes that VASP finds in r²SCAN, since our DFT code can't add it with our PAW files that hold 4f electrons in the core."], "caution": "Some of these results are doubtful; see the notes after them.", "values": {"electronic_permittivity": 15.7, "refractive_index": 3.97, "principal_refractive_indices": [3.966, 3.966, 3.966], "birefringence": 0.0, "reflectance_below_the_gap": 0.357, "electronic_polarisability_Å3_per_formula_unit": 14.2, "electronic_permittivity_tensor": [[15.7, 0, 0], [0, 15.7, 0], [0, 0, 15.7]], "born_charges_e": [{"site": "Tb", "mean": 1.89}, {"site": "Pt", "mean": -1.92}, {"site": "Sb", "mean": 0.03}]}, "structure": {"cell": {"a": 6.59}, "sites": [["Tb", "4a", 0, 0, 0], ["Pt", "4c", 0.25, 0.25, 0.25], ["Sb", "4b", 0.5, 0.5, 0.5]], "relaxed_in": "r²SCAN", "starting_structure": "a calculated one from the Materials Project"}, "ground_state": {"method": "r²SCAN", "program": "our DFT code", "energy_above_hull_meV_per_atom": 0, "magnetic_order_without_4f_moments": "none"}, "repeats": [{"of": "the electrons' response", "report": ["Electronic permittivity: no result. In HSE06 the least direct gap is only 0.82 eV, and under 1 eV VASP's response needs more k-points than we give it time for."]}], "notes_on_the_results": {"notes": ["Where the gap without exact exchange is narrow or closed, as it is here, HSE06's electronic permittivity can be far off.", "Spin–orbit coupling more than halves the gap in r²SCAN, so these values, which leave it out, may be far off.", "The remaining notes are on the crystal's structure and ground state.", "Without spin–orbit coupling, a narrow gap in r²SCAN of a compound of Sb, Te, Hg or Tl can be too wide as well as too narrow."]}, "run_times": {"this_property": ["Our DFT code, HSE06 single point (3 atoms, 5×5×5 k-mesh): 16 s on 16 vCPUs (AMD EPYC).", "Our DFT code, HSE06 DFPT permittivity and Born charges with their ground state (3 atoms, 5×5×5 k-mesh, 8×8×8 non-uniform k-mesh for the field's response in a reduced basis, 3×3×3 k-mesh for the exact exchange in that response): 89 s on 16 vCPUs (AMD EPYC).", "Together these used 28 vCPU-minutes."]}}